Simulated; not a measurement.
{"material": "P4/nmm LaOBr(001) on Im-3m Ta(110)", "what": "A dielectric film's permittivity, and the inverse capacitance of its ideal interface, calculated in r²SCAN+rVV10", "check_against_measurements": "The interface capacitance from this method failed its check against measurements, so it is only an ideal, abrupt interface's and shouldn't be taken for a real device's. On six measured capacitors it did worse than guessing, being about 60 m²/F too low for two of amorphous Al₂O₃, for which sapphire stood in, and from 7 too low to 9 too high for the others. The permittivities were far better than guessing, but also missed the bars that were set beforehand: the static one through a few crystals with soft modes, and the electronic one narrowly.", "cell": {"method": "Both lattices are from r²SCAN+rVV10 in VASP, and the electrode is strained to fit the film. This is the pair's smallest fit, whose faces needn't be those that would grow. The learned potential PET-MAD, with D3's dispersion, relaxed 32 placings and chose the endings and how the two lie. r²SCAN+rVV10 in our DFT code then relaxed the stack to 0.01 eV/Å, within any symmetry that it nearly had, and with the electrode's last 3 Å held where that potential left it. The DFT runs have no spin. It wasn't searched for unstable modes, and nothing tests whether the two would react.", "film": {"bulk_lattice_lengths_A": [4.143, 4.143, 7.401], "atoms": 120, "thickness_between_outer_atoms_A": 35.3, "plane_at_the_interface_before_relaxing": "4 Br"}, "electrode": {"bulk_lattice_lengths_A": [3.294, 3.294, 3.294], "atoms": 45, "thickness_between_outer_atoms_A": 9.3, "plane_at_the_interface_before_relaxing": "9 Ta", "strain_in_the_plane": "+2.7% and −3.2%"}, "shortest_distance_across": "2.71 Å, from the electrode's Ta to the film's Br"}, "definitions": "The permittivity is along the film's normal. For a film of thickness t, 1/C per area is t/(ε ε₀) plus this one interface's inverse capacitance, and a capacitor's other interface adds its own. t counts from where the film would begin if all its atoms had the density of its middle, and each Å by which that plane is moved into the film adds 11.29/ε m²/F. A negative value only means that the film acts thinner than t. The added oxide thickness is the same quantity in Å of SiO₂. The electrode's imperfect screening is included. A small part of that, the Fermi level's rise within its bands, was worked out from its levels outside the program. Here t counts from 1.31 Å above the electrode's highest atom. Our DFT code's own output counts t from the input's dielectric_boundary, midway between the two sides, and lacks that small part, so it prints another value.", "with_relaxed_ions": {"method": "r²SCAN+rVV10, on 3×3 k-points with 0.15 eV of Gaussian smearing. A charged sheet over the film draws in 3×10¹² electrons per cm², and the values come from a straight line through the potential's change in the film. The ions relax in its field, at 0 K, with the film free along its normal and in shear but clamped in its plane. Constant forces cancel those that the first relaxation left.", "program": "Our DFT code (PAW, 500 eV)", "known_error": "The permittivity was a median of 4% from measurements at room temperature, on 39 crystals, but four of the five measured above 30 came out 18 to 110% too high. The inverse capacitance failed its check, and in trials on about 40 stacks a thicker film, a tighter relaxation or an electrode's finer k-mesh moved it by up to 0.8 m²/F, but for one that then fell into another structure. Along one direction, this crystal's permittivity was 37% too high in a stack and 23% in the bulk.", "errors_from_the_lines_bend_and_any_leak_alone": {"permittivity": 0.04, "inverse_capacitance_m2_per_F": 0.07}, "static_permittivity": 11.1, "inverse_interface_capacitance_m2_per_F": -1.2, "added_oxide_thickness_A": -0.4}, "with_frozen_ions": {"method": "r²SCAN+rVV10, on 3×3 k-points with 0.15 eV of Gaussian smearing. A charged sheet over the film draws in 3×10¹² electrons per cm², and the values come from a straight line through the potential's change in the film. The ions are frozen.", "program": "Our DFT code (PAW, 500 eV)", "known_error": "The permittivity was 5% too high on average, against 36 measured crystals. This inverse capacitance wasn't compared with measurements. A k-mesh twice as fine moved it by up to 0.3 m²/F on ten electrodes. VASP repeated it within 0.5 on five of the six stacks that had a value in both codes.", "errors_from_the_lines_bend_and_any_leak_alone": {"permittivity": 0.005, "inverse_capacitance_m2_per_F": 0.06}, "electronic_permittivity": 4.27, "inverse_interface_capacitance_m2_per_F": -3.2, "added_oxide_thickness_A": -1.1}, "bulk_crystal": {"method": "The dielectric response of the film's bulk crystal in r²SCAN+rVV10, along the film's normal, at 0 K and in a fixed cell", "program": "our DFT code", "known_error": "Against measurements, the electronic value was 5% too high on average (41 crystals). The static one was a median of 5% off (43), but up to 60% too high where a mode is soft, and over three times too high in rutile.", "pressure_at_this_lattice_GPa": 0.1, "static_permittivity": 11.1, "electronic_permittivity": 4.27}, "structure": {"about": "As relaxed above. The first 120 atoms are the film's.", "cell_in_the_plane_A": [[8.287, 0.0], [0.0, 8.287]], "symbols": "Br La O O La Br Br La O O La Br Br La O O La Br Br La O O La Br Br La O O La Br Br La O O La Br Br La O O La Br Br La O O La Br Br La O O La Br Br La O O La Br Br La O O La Br Br La O O La Br Br La O O La Br Br La O O La Br Br La O O La Br Br La O O La Br Br La O O La Br Br La O O La Br Br La O O La Br Br La O O La Br Ta Ta Ta Ta Ta Ta Ta Ta Ta Ta Ta Ta Ta Ta Ta Ta Ta Ta Ta Ta Ta Ta Ta Ta Ta Ta Ta Ta Ta Ta Ta Ta Ta Ta Ta Ta Ta Ta Ta Ta Ta Ta Ta Ta Ta", "positions_A": "2.08 -0.01 52.73; 0.01 2.07 51.14; 0.01 -0.01 49.95; 2.08 2.07 49.95; 2.08 -0.01 48.76; 0.01 2.07 47.26; 2.08 -0.01 45.22; 0.01 2.07 43.72; 0.01 -0.01 42.53; 2.08 2.07 42.53; 2.08 -0.01 41.33; 0.01 2.07 39.84; 2.08 -0.01 37.80; 0.01 2.07 36.30; 0.01 -0.01 35.11; 2.08 2.07 35.11; 2.08 -0.01 33.91; 0.01 2.07 32.42; 2.08 -0.01 30.38; 0.01 2.07 28.89; 0.01 -0.01 27.69; 2.08 2.07 27.69; 2.08 0.00 26.50; 0.01 2.06 25.01; 2.08 0.01 22.97; 8.29 2.06 21.48; 8.29 0.01 20.30; 2.08 2.07 20.25; 2.09 0.00 19.09; 8.23 1.83 17.43; 2.08 4.14 52.73; 0.01 6.21 51.14; 0.01 4.14 49.95; 2.08 6.21 49.95; 2.08 4.14 48.76; 0.01 6.21 47.26; 2.08 4.14 45.22; 0.01 6.21 43.72; 0.01 4.14 42.53; 2.08 6.21 42.53; 2.08 4.14 41.33; 0.01 6.21 39.84; 2.08 4.14 37.80; 0.01 6.21 36.30; 0.01 4.14 35.11; 2.08 6.21 35.11; 2.08 4.14 33.91; 0.01 6.21 32.42; 2.08 4.14 30.38; 0.01 6.21 28.89; 0.01 4.14 27.69; 2.08 6.21 27.69; 2.08 4.14 26.50; 0.01 6.21 25.00; 2.08 4.13 22.97; 0.01 6.22 21.49; 8.29 4.11 20.28; 2.08 6.21 20.32; 2.07 4.13 19.09; 0.08 6.24 17.80; 6.22 -0.01 52.73; 4.15 2.07 51.14; 4.15 -0.01 49.95; 6.22 2.07 49.95; 6.22 -0.01 48.76; 4.15 2.07 47.26; 6.22 -0.01 45.22; 4.15 2.07 43.72; 4.15 -0.01 42.53; 6.22 2.07 42.53; 6.22 -0.01 41.33; 4.15 2.07 39.84; 6.22 -0.01 37.80; 4.15 2.07 36.30; 4.15 -0.01 35.11; 6.22 2.07 35.11; 6.22 -0.01 33.91; 4.15 2.07 32.42; 6.22 -0.01 30.38; 4.15 2.07 28.89; 4.15 -0.01 27.69; 6.22 2.07 27.69; 6.22 0.00 26.50; 4.15 2.07 25.01; 6.22 0.00 22.97; 4.16 2.07 21.48; 4.15 0.02 20.28; 6.22 2.07 20.24; 6.20 8.26 19.08; 4.22 2.30 17.43; 6.22 4.14 52.73; 4.15 6.21 51.14; 4.15 4.14 49.95; 6.22 6.21 49.95; 6.22 4.14 48.76; 4.15 6.21 47.26; 6.22 4.14 45.22; 4.15 6.21 43.72; 4.15 4.14 42.53; 6.22 6.21 42.53; 6.22 4.14 41.33; 4.15 6.21 39.84; 6.22 4.14 37.80; 4.15 6.21 36.30; 4.15 4.14 35.11; 6.22 6.21 35.11; 6.22 4.14 33.91; 4.15 6.21 32.42; 6.22 4.14 30.38; 4.15 6.21 28.89; 4.15 4.14 27.69; 6.22 6.21 27.69; 6.22 4.14 26.50; 4.15 6.21 25.00; 6.23 4.13 22.97; 4.15 6.20 21.49; 4.16 4.12 20.30; 6.22 6.21 20.31; 6.24 4.16 19.08; 4.08 6.18 17.80; 3.00 3.45 6.00; 2.08 2.07 8.21; 3.00 3.45 10.57; 2.08 2.07 12.88; 2.93 3.44 15.13; 3.92 0.69 6.00; 3.00 7.59 8.21; 3.92 0.69 10.56; 3.01 7.56 12.91; 3.92 0.65 15.22; 0.24 3.45 6.00; 7.60 2.07 8.21; 0.24 3.45 10.56; 7.60 2.09 12.91; 0.24 3.48 15.22; 1.16 0.69 6.00; 0.24 7.59 8.21; 1.16 0.69 10.57; 0.24 7.60 12.91; 1.22 0.69 15.13; 2.08 6.21 6.00; 1.16 4.83 8.21; 2.08 6.21 10.57; 1.15 4.86 12.91; 2.08 6.21 15.25; 5.76 3.45 6.00; 4.84 2.07 8.21; 5.75 3.44 10.56; 4.84 2.04 12.91; 5.77 3.48 15.12; 6.68 0.69 6.00; 5.76 7.59 8.21; 6.69 0.69 10.56; 5.76 7.58 12.88; 6.68 0.65 15.12; 7.60 6.21 6.00; 6.68 4.83 8.21; 7.61 6.21 10.56; 6.68 4.84 12.88; 7.58 6.21 15.21; 4.84 6.21 6.00; 3.92 4.83 8.21; 4.83 6.20 10.56; 3.91 4.82 12.91; 4.87 6.21 15.21"}, "run_times": ["structure search with the learned potential PET-MAD and D3 (165 atoms): 162 s on 16 vCPUs (AMD EPYC).", "r²SCAN+rVV10 relaxation of the stack in our DFT code (165 atoms): 1,045 s on 16 vCPUs (AMD EPYC).", "r²SCAN+rVV10 gating of the stack with frozen ions in our DFT code (165 atoms): 619 s on 32 vCPUs (AMD EPYC).", "r²SCAN+rVV10 gating of the stack with relaxed ions in our DFT code (165 atoms): 1,384 s on 60 vCPUs (AMD EPYC).", "r²SCAN+rVV10 dielectric response of the bulk crystal in our DFT code (6 atoms): 66 s on 16 vCPUs (Intel Xeon)."]}